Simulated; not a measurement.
{"formula": "Sc3RhPt2Ga3", "space_group": "P-62m", "property": "optical response and colour of a metal", "method": {"name": "r²SCAN", "program": "dft", "known_error": "In our tests on 21 metals, its reflectance near 633 nm missed the measured one by 4 percentage points in the median, but by 19 to 28 in copper, TiN and AuAl₂, and in an earlier test by 38 in VN."}, "notes": ["The spectrum is that of independent particles, without local fields or spin–orbit coupling. The free electrons' damping isn't calculated, but taken as 0.1 eV. The transitions between bands are smeared by 0.1 eV, and their lifetimes, which would smooth peaks and dips, are left out.", "A reflectance is a flat surface's at normal incidence, and the colour is that of its mirror reflection in daylight. They and ε are means over polarisations. The film is free-standing and has that mean ε, and the sunlight is AM1.5G. The sphere is far smaller than the wavelength, and a value for a range is a mean over photon energy. The dip is the lowest clear local minimum from 390 to 750 nm, and its place is only rough.", "The lowest plasmon is taken as the first energy at which ε₁ rises through zero with an ε₂ under 2, or under 5 if that zero is sharp. The strongest peak of energy loss can lie far higher. Over 8 eV ε₁ often grazes zero, so the plasmon can be many eV wide, and another zero could have counted. Its energy hasn't been tested against measurement."], "values": {"unscreened_plasma_energy_of_free_electrons_eV": 3.28, "polarisation_of_plasmon_and_onset": "none, as they are those of the mean ε", "lowest_plasmon_eV": 14.57, "interband_onset_eV": null, "reflectance_percent": {"450 nm": 45, "550 nm": 50, "633 nm": 48, "650 nm": 48}, "permittivity_at_633_nm": {"ε1": 7.2, "ε2": 17}, "dip_in_reflectance": {"wavelength_nm": 440, "reflectance_percent": 45}, "interband_ε2": {"0.5 eV": 51, "0.75 eV": 42, "1 eV": 26, "1.25 eV": 27, "1.5 eV": 19, "2 eV": 18, "3 eV": 15, "5 eV": 8.8}, "colour_CIELAB": {"L*": 76, "a*": -5, "b*": 4, "C*": 6}, "sunlight_absorbed_by_an_opaque_piece_percent": 46, "daylight_through_a_10_nm_film_percent": 23, "width_of_hyperbolic_range_eV": 0.0, "absorption_of_a_small_sphere_in_water_um2_per_um3": {"400 to 700 nm": 13, "700 to 1350 nm": 6.3}, "mean_interband_ε2_from_800_to_2500_nm": 32}, "structure": {"cell": {"a": 7.278, "c": 3.327}, "sites": [["Sc", "3f", 0.392, 0, 0], ["Rh", "1a", 0, 0, 0], ["Pt", "2d", "1/3", "2/3", 0.5], ["Ga", "3g", 0.7275, 0, 0.5]], "relaxed_in": "r²SCAN", "starting_structure": "a calculated one from the Open Quantum Materials Database"}, "ground_state": {"method": "r²SCAN", "program": "dft", "energy_above_hull_meV_per_atom": 0, "magnetic_order": "none"}, "notes_on_the_results": {"notes": ["The free electrons' plasma energy is 3.28 eV (3.2 across c and 3.4 along c). The mean ε₁ first rises through zero at 0.98 eV, but with an ε₂ of 27 that is too damped to count as a plasmon. The lowest zero that is sharp, or has little loss, is the plasmon at 14.57 eV.", "Up to 8 eV, the mean ε₂ of the transitions between bands has a local peak of 22 at 2.3 eV. It is already over 1 at 0.3 eV, the lowest energy that is looked at, so no onset is given. A clear window, in which it stays under 1 just above the plasmon, is looked for only where the plasmon lies under 5 eV.", "At 633 nm, depending on the polarisation, it reflects 47% across c and 51% along c, a contrast of 5 points by the unrounded values.", "The absorption of a small sphere of it in water has no strong, clear peak between 0.5 and 5 eV, but rises to 58 μm² per μm³ by 5 eV. The sphere's plasmon needs ε₁ near −3.5 and a small ε₂.", "From 0.59 eV to 1.21 eV, ε₁ is negative for one polarisation and positive for another, and that is the widest of several such stretches. But to count as hyperbolic it has to be larger in size than ε₂ in both, and no such range is 0.05 eV wide. Within that stretch it comes nearest at 0.92 eV, where ε is −15 + 28i across c and 15 + 26i along c."]}, "run_times": {"this_property": ["r²SCAN single point with independent-particle optics (9 atoms, 468 k-points, 140 bands, k·p interpolation between the k-points): 1.9 min on 4 vCPUs (AMD EPYC)."]}}